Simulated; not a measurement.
{"formula": "Tl2O", "space_group": "R-3m", "property": "relaxed structure and ground state", "method": {"name": "PBE0", "program": "dft", "in_general": "The crystal is relaxed with density functional theory in a plane-wave PAW code, using PBE0, a hybrid functional with a quarter of exact exchange, with spin. DFT starts from a learned potential's guess (PET-MAD or PET-OMat) where that lies near the starting structure, and from the starting structure too where the guess goes far. A few collinear magnetic orders are tried wherever a moment survives, and the relaxation keeps the starting symmetry unless such an order lowers it. All this is at 0 K, for perfectly ordered crystals, without zero-point energy, spin–orbit coupling, a Hubbard U or long-range dispersion forces. Here r²SCAN relaxes each crystal first and searches its magnetic orders. PBE0 then relaxes it again on a coarser k-mesh, and its energy is corrected to the usual mesh by the change that r²SCAN shows between the two. In HSE06, where we tested it, that leaves an error of about 2 meV per atom in an insulator, and up to 20 in a metal. Where both functionals give a crystal no moments and a gap of over 0.15 eV, and r²SCAN shows that the coarser mesh displaces its structure, that is corrected in the same way.", "caveats": ["Here k is in the reciprocal axes of the conventional cell. PBE0 is meant for wide gaps. In our tests, those that it put under 5 eV were 0.5 eV too wide on average, though ZnO's and AgCl's were a little too narrow.", "Spin–orbit coupling, which is left out, may narrow this gap. In our tests on 202 insulators with thallium, pooled over methods from PBE and r²SCAN to hybrids and G₀W₀, it took 0.15 eV off the gap in the median, and up to 1.0."]}, "values": {"volume_Å3_per_atom": 24.05, "density_g_per_cm3": 9.78, "formation_energy_eV_per_atom": -0.513, "band_gap_eV": 1.67, "least_direct_gap_eV": 1.87, "magnetic_order": "none"}, "structure": {"cell": {"a": 3.553, "c": 39.594}, "sites": [["Tl", "6c", 0, 0, 0.1213], ["Tl", "6c", 0, 0, 0.288], ["O", "6c", 0, 0, 0.4166]], "relaxed_in": "PBE0", "starting_structure": "a measured one from the Crystallography Open Database", "before_relaxation": {"space_group": "R-3m", "cell": {"a": 3.516, "c": 37.84}, "sites": [["Tl", "6c", 0, 0, 0.123], ["Tl", "6c", 0, 0, 0.29], ["O", "6c", 0, 0, 0.417]]}}, "measured": ["Measured at an unlisted temperature: a = 3.516 Å and c = 37.840 Å (Sabrowsky, Zeitschrift für anorganische und allgemeine Chemie 381, 266, 1971; COD 1528007). The relaxed volume is 6.8% larger. In the measured cell, the relaxed fractional coordinates put every atom within 0.08 Å of its measured place."], "notes_on_the_results": {"notes": ["Relaxed Tl₂O: space group R-3m, 6 atoms in the primitive cell, 24.05 Å³ per atom, 9.78 g/cm³", "Neighbours: Tl1 has 3 O at 2.54 Å [TlO₃ trigonal pyramid]. Tl2 has 3 O at 2.54 Å [TlO₃ trigonal pyramid]. O has 6 Tl at 2.54 Å [OTl₆ octahedron]. The shortest Tl–Tl distance is 3.55 Å.", "The strongest bonds, judged by their lengths, form layers, and the shortest contact between those is Tl–Tl at 4.13 Å.", "Formation energy: −0.513 eV per atom, from hcp Tl (space group P6_3/mmc) and O₂ molecules.", "Magnetism: no moments.", "r²SCAN had relaxed the crystal to 23.82 Å³ per atom.", "Band gap (PBE0): 1.67 eV, indirect, from a point near k = (0.05, 0.43, 0.91) to the zone-boundary point k = (0.5, 0, 0.5). At their nearest, the two edges' k-points lie 0.26 Å⁻¹ apart. The least direct gap is 1.87 eV, at the zone-boundary point k = (0.5, 0, 0.5). Spin–orbit coupling, which is left out, may narrow this gap. In our tests on 202 insulators with thallium, pooled over methods from PBE and r²SCAN to hybrids and G₀W₀, it took 0.15 eV off the gap in the median, and up to 1.0. On this structure r²SCAN's gap is 0.95 eV, from a point near k = (0.05, 0.43, 0.91) to Γ, and its least direct gap is 1.02 eV. Here k is in the reciprocal axes of the conventional cell. PBE0 is meant for wide gaps. In our tests, those that it put under 5 eV were 0.5 eV too wide on average, though ZnO's and AgCl's were a little too narrow."]}, "run_times": {"this_calculation": ["r²SCAN single point, 3 runs (6 atoms): from 4 s (49 k-points) to 9 s (100 k-points, spin-polarised) on 4 vCPUs (AMD EPYC), summing to 19 s.", "r²SCAN relaxation, 2 runs (6 atoms): 8 s (289 k-points, 4 steps) and 22 s (128 k-points, 6 steps) on 4 vCPUs (AMD EPYC).", "PBE0 relaxation (6 atoms, 49 k-points, 6 steps): 23 s on 16 vCPUs (Intel Xeon).", "r²SCAN single point with band energies, 5 runs (6 atoms, 196 k-points): from 7 s (bands at 26 k-points) to 13 s (bands at 112 k-points) on 4 vCPUs (AMD EPYC), summing to 45 s.", "PBE0 single point (6 atoms, 121 k-points): 10 s on 16 vCPUs (Intel Xeon).", "PBE0 single point with band energies (6 atoms, 121 k-points, bands at 3 k-points): 30 s on 16 vCPUs (Intel Xeon).", "Together these used 23 vCPU-minutes."]}}